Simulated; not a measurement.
{"formula": "TlTaS3", "space_group": "Pnma", "property": "point defect", "of": {"defect": "Pb on Tl's site"}, "method": {"name": "HSE06 supercell at one k-point, with the atoms held where r²SCAN left them after a search in PBEsol, and corrected for its size", "program": "VASP 6.6.1, with our DFT code for the band gap and the permittivities, and pydefect 0.10.1 for the correction"}, "notes": ["Charges from +1 to −1 were calculated, in a supercell of 60 atoms whose images lie 10.0 Å apart. There, at one mean-value k-point, away from Γ, VASP relaxed eleven defect structures with PBEsol, and then, with r²SCAN, the best at each charge that the defect held. A relaxation stops, often at its first step in the second functional, once it is predicted to gain under 4 meV more in the first or 8 meV in the second, and that gain is counted. One that runs out of steps may have up to 50 meV left. The size correction (after Kumagai and Oba) uses a static permittivity of 20 to over 200 by axis.", "VASP then ran HSE06 on three of the defect's structures and on the perfect cell, with the atoms held. Those are the states that were stable in r²SCAN or might become so, and the hybrid hasn't tested any other charge. The valence-band top is the perfect cell's highest level, moved by r²SCAN's step from its k-point to the true top, and the gap of 1.1 eV is HSE06's by our DFT code. These values leave out spin–orbit coupling, which hardly changes the ground state's gap.", "Only the nearest neighbours are listed, so longer bonds may be left out.", "A shallow level's depth isn't the hybrid's own, since the model takes its mass and permittivity from the study in r²SCAN."], "caution": "The crystal's structure or ground state is in some doubt; see the notes after the results.", "values": {"host_band_gap_eV": 1.09, "stable_charges": [1, 0], "transition_levels": [{"charges": "+1/0", "above_valence_band_eV": 1.09, "below_conduction_band_eV": 0.0, "kind": "shallow donor"}]}, "structure": {"cell": {"a": 9.34, "b": 3.519, "c": 14.456}, "sites": [["Tl", "4c", 0.0253, 0.25, 0.1726], ["Ta", "4c", 0.3389, 0.25, 0.9305], ["S", "4c", 0.2461, 0.25, 0.7875], ["S", "4c", 0.3082, 0.25, 0.5], ["S", "4c", 0.479, 0.25, 0.0982]], "relaxed_in": "r²SCAN", "starting_structure": "a measured one from the Crystallography Open Database"}, "ground_state": {"method": "r²SCAN", "program": "our DFT code", "energy_above_hull_meV_per_atom": 0, "magnetic_order": "none"}, "notes_on_the_results": {"notes": ["As the Fermi level rises through the gap, the defect's charge goes from +1 to 0. (+1/0) is shallow: no deeper state of its electron was found, and a hydrogen-like model with a calculated band mass of 0.73 free-electron masses binds it by under 0.01 eV. No negative state was found to be stable in the gap.", "Counting from the valence-band top, the study from r²SCAN's energies, in the same gap, has (+1/0) shallow, under 0.01 eV from the conduction-band bottom by a hydrogen-like model.", "At a charge of +1, it has 6 S at 2.74 to 3.29 Å and 2 Tl at 3.64 Å, where Tl had 8 S at 3.14 to 3.43 Å and 2 Tl at 3.52 Å (of which 2 S are now 3.98 Å away), and lies 0.7 Å off the site.", "Spin–orbit coupling is left out, and could move a level in the 6p shell of Pb by half an eV or more, though hardly one in its 6s shell. At a charge of −1 the extra electrons spread widely from each of the search's usual starting structures that settled in PBEsol, whose conduction band lies too low. So four distorted starting structures were relaxed again at a k-point where that band lies 0.23 eV higher. None gave a settled structure with those electrons localised in the gap. A DX centre isn't ruled out.", "The remaining notes are on the crystal's structure and ground state.", "Without spin–orbit coupling, a narrow gap in r²SCAN of a compound of Sb, Te, Hg or Tl can be too wide as well as too narrow."], "on_the_method": {"known_error": "Twenty donors' levels were 0.13 eV from measured ones on average, but the eight deeper than 0.1 eV were 0.3 off and the worst 1.2."}}, "run_times": {"this_property": ["Our DFT code, r²SCAN single point (20 atoms, 20 k-points): 9 s on 4 vCPUs (AMD EPYC).", "Our DFT code, r²SCAN single point (20 atoms, 84 k-points): 19 s on 4 vCPUs (AMD EPYC).", "Our DFT code, HSE06 single point with band energies (20 atoms, 32 k-points, bands at 3 k-points): 2.1 min on 32 vCPUs (AMD EPYC).", "Our DFT code, HSE06 single point (20 atoms, 32 k-points): 93 s on 32 vCPUs (AMD EPYC).", "Our DFT code, r²SCAN single point with band energies (20 atoms, 48 k-points, bands at 4 k-points): 17 s on 4 vCPUs (AMD EPYC).", "Our DFT code, r²SCAN DFPT Γ-point phonons, permittivity and Born charges with their ground state (20 atoms, 84 k-points, 384-point k-mesh for the density and further k-points of its own for the field's response): 4.6 min on 16 vCPUs (AMD EPYC).", "Our DFT code, r²SCAN DFPT Γ-point phonons with their ground state (20 atoms, 330 k-points): 4.2 min on 16 vCPUs (AMD EPYC).", "pydefect, finite-size charge corrections, 14 runs: 3 to 5 s each on 4 vCPUs (AMD EPYC), summing to 52 s.", "Its runs, timed or not, include those on the perfect crystal, and the semilocal search for the defect's structures."]}}